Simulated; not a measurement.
{"formula": "Ba2LaAg5S6", "space_group": "C2/m", "property": "band gap", "method": {"name": "HSE06, without phonons or spin–orbit coupling, but for the values that name the coupling", "program": "dft", "known_error": "In our tests on 80 compounds of Cu or Ag, HSE06 missed the measured gap by 0.35 eV on average, and was usually too narrow."}, "notes": ["Coordinates of k are in the reciprocal axes of the conventional cell."], "values": {"band_gap_eV": 2.25, "gap_type": "indirect", "valence_top_at": "Γ", "conduction_bottom_at": "zone-boundary point k = (1, 0, −0.5)", "least_direct_gap_eV": 2.43, "least_direct_gap_at": "zone-boundary point k = (1, 0, −0.5)", "band_gap_with_spin_orbit_eV": 2.24}, "structure": {"cell": {"a": 14.029, "b": 4.266, "c": 11.261, "beta": 94.73}, "sites": [["Ag", "2a", 0, 0, 0], ["Ag", "4i", 0.0196, 0, 0.2533], ["Ag", "4i", 0.3562, 0, 0.0358], ["Ba", "4i", 0.2509, 0, 0.709], ["La", "2d", 0, 0.5, 0.5], ["S", "4i", 0.1322, 0, 0.4477], ["S", "4i", 0.1581, 0, 0.0996], ["S", "4i", 0.4141, 0, 0.2574]], "relaxed_in": "r²SCAN", "starting_structure": "a measured one from the Crystallography Open Database"}, "ground_state": {"method": "r²SCAN", "program": "dft", "energy_above_hull_meV_per_atom": 0, "band_gap_eV": 1.7, "magnetic_order": "none"}, "notes_on_the_results": {"notes": ["The gap with spin–orbit coupling is HSE06's, less the 0.01 eV that the coupling takes from the gap in r²SCAN on this structure."]}, "run_times": {"this_property": ["HSE06 single point with band energies (14 atoms, 36 k-points, bands at 2 k-points): 1.8 min on 16 vCPUs (AMD EPYC).", "r²SCAN+SOC single point with band energies (14 atoms, 36 k-points, with a search for the band edges): 3.9 min on 16 vCPUs (AMD EPYC).", "Together these used 92 vCPU-minutes.", "Of these, the runs added for a study of the band edges with spin–orbit coupling used 63 vCPU-minutes."]}}